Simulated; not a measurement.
{"step": "Si3H8* + I* → SiH3SiH2SiH2* + HI*", "face": "NbSi₂(10-12)", "about": "Part of a network of reactions for the thermal atomic layer deposition of NbSi2 on itself. The slab was cut from the crystal at rev-vdW-DF2's lattice (a = 4.810, c = 6.607 Å), and is 7.6 Å thick, with its lowest 52% of atoms held and Si outermost. In rev-vdW-DF2 it had the lowest surface energy, by only 1 to 3%, of 24 endings of 6 low-index faces that aren't polar, each in its smallest cell, at chemical potentials midway between those of the film's equilibria with its two neighbouring solids. In rev-vdW-DF2's tests of this slab with Cl, CO and an adatom, a finer k-mesh than the energies' moved an energy of adsorption by up to 0.006 eV (0.5%), a wider cell (where the site was the same) by 0.01 eV (1.0%), and more held layers by 0.03 eV (2.5%), where the percentages are of those energies' mean size.", "method": "Plane-wave PAW DFT in our DFT code. rev-vdW-DF2 made the structures and vibrations, from starts that learned potentials proposed, and r²SCAN+rVV10, optB88-vdW and RPBE are single points on those structures. optB88-vdW is close kin to rev-vdW-DF2, so their agreement shows little, and RPBE has no dispersion, so it binds large fragments too weakly. A star marks what is adsorbed. Each fragment is alone in its cell on a clean face, where a film that grows is crowded and rough. Energies are electronic, with no zero-point energy unless they say so. The slab is Nb27Si60, with its lowest 45 atoms held, in a cell of 1.53 nm² by 25 Å, with a dipole correction. Its k-mesh is 2×2 shifted for structures and 3×3 shifted for energies, which are extrapolated from a Gaussian smearing of 0.2 eV. Each energy had a search for lower electronic states. rev-vdW-DF2's also tested for a magnet, and the other methods have spin only where it found one. Wavenumbers are with the slab held still, so by the reduced mass the stretch of a bond to one of its atoms is too low, by up to about half where that atom is much the lighter. Reactants and products are each at their lowest found, and apart, from runs that aren't among those timed here. For a metal complex that any cycle doses, a whole silane, H2, O2, O3 and N2O, that is only among the forms in which it lands from the gas. Atoms count as bonded within 1.22 times the sum of their covalent radii plus 0.1 Å, and hollows of different stacking aren't told apart.", "search": "The learned potential PET-MAD began 36 scans and 80 guesses with the bonds half made, and refined the lowest, which it also tried at 24 other places. Another learned potential climbed from 32 copies of the lowest tops. DFT tried 2 of the lowest paths, and a lower one may exist. Moves between sites and conformers are taken to be faster than the step. One calculator jumped between all these structures, which is the likely cause of any warning on its trajectory's energy.", "known_errors": ["Against 15 barriers of small molecules on Ru, Rh, Ir and NiAl, derived from measurements (three are those of functionals that match molecular beams, one of them RPBE), the mean absolute error was 0.41 eV (46% of the mean size) in rev-vdW-DF2, 0.50 (55%) in r²SCAN+rVV10, 0.35 (39%) in optB88-vdW and 0.16 (18%) in RPBE. On average rev-vdW-DF2 put the 7 from the gas 0.56 eV (77%) too low, the 5 splittings on the surface 0.29 eV (31%) too low and the 3 recombinations 0.28 eV (22%) too high. In rev-vdW-DF2, 29 differences between them of over 0.2 eV (0.87 on average) were 58% off, and 86% had the right sign. So rev-vdW-DF2 missed our pass mark (0.2 eV and 25%, with differences under 50% off and 85% right in sign). RPBE met it. Trends between faces are barely tested. No measured case had a halogen, a precursor or a large ligand, or was on Mo or a silicide.", "A random 162 steps were searched again on PET-MAD alone, about three times as hard and from another seed. In rev-vdW-DF2 its top was over 0.1 eV lower (about 14% of a typical barrier) in 24, and that much higher in 11. Only 10 of the lower ones were converged saddles that lead to the products, and those were at most 0.5 eV lower.", "As a test of the program alone, VASP made r²SCAN+rVV10 single points on the same structures for 1099 steps of smaller fragments without spin. Its barriers differed from our DFT code's by a mean 0.004 eV (0.6% of their mean size), and by at most 0.03."], "outcome": "In DFT a rough band between a minimum of the reactants and one of the products showed no saddle above both, so the top is the highest minimum on it.", "top_above_the_reactants_eV": {"rev-vdW-DF2": 1.49, "r²SCAN+rVV10": 1.56, "optB88-vdW": 1.24, "RPBE": 1.42, "range": "0.32 eV, 22% of their mean size (0.32 eV without RPBE)"}, "reaction_energy_eV": {"rev-vdW-DF2": 0.98, "r²SCAN+rVV10": 1.06, "optB88-vdW": 0.83, "RPBE": 0.84, "range": "0.23 eV, 25% of their mean size (0.23 eV without RPBE)", "signs": "agree"}, "rates": {"about": "By transition-state theory, at kT/h over the highest in free energy of the top and the two sides, with no tunnelling, diffusion or count of equivalent paths. Where two fragments meet, a constant is per site, and is to be multiplied by both coverages. The adsorbate's atoms vibrate harmonically on a rigid slab, with imaginary modes and those under 50 cm⁻¹ raised to that, which understates the entropy of what is loosely bound.", "°C": [200, 300, 400], "forward": {"rev-vdW-DF2_zero_point_change_to_the_top_eV": -0.01, "rev-vdW-DF2_prefactor_over_the_top_at_300_°C_per_s": "4.0e+14", "log10_rate_constant_per_s": {"rev-vdW-DF2": [-1.3, 1.6, 3.7], "r²SCAN+rVV10": [-2.1, 1.0, 3.1], "optB88-vdW": [1.4, 3.8, 5.6], "RPBE": [-0.6, 2.2, 4.1], "range": [3.5, 2.8, 2.5], "range_without_RPBE": [3.5, 2.8, 2.5]}}, "backward": {"rev-vdW-DF2_zero_point_change_to_the_top_eV": -0.01, "rev-vdW-DF2_prefactor_over_the_top_at_300_°C_per_s": "1.5e+14", "log10_rate_constant_per_s": {"rev-vdW-DF2": [8.8, 9.9, 10.6], "r²SCAN+rVV10": [8.8, 9.9, 10.6], "optB88-vdW": [9.9, 10.7, 11.3], "RPBE": [7.9, 9.1, 10.0], "range": [2.0, 1.6, 1.3], "range_without_RPBE": [1.1, 0.8, 0.7]}}}, "in_rev-vdW-DF2": {"apart": {"Si3H8*": "Si to 2 Nb and 1 Si (×2); H to 1 Nb (×4); Si to 1 Si", "I*": "I to 1 Nb and 1 Si", "HI*": "I to 1 Nb", "SiH3SiH2SiH2*": "Si to 1 Nb and 1 Si; H to 1 Nb (×3); Si to 2 Nb and 1 Si"}, "along_the_path": {"before": {"eV_against_the_top_on_the_structures_mesh": -1.02, "parting_Si1–H2_Å": 1.73, "forming_H2–I12_Å": 3.4, "bonded": "Si to 1 Nb and 1 Si (×2); H to 1 Si; H to 1 Nb (×2); I to 1 Nb and 1 Si"}, "top": {"eV_against_the_top_on_the_structures_mesh": 0.0, "parting_Si1–H2_Å": 3.03, "forming_H2–I12_Å": 1.7, "bonded": "Si to 1 Nb and 1 Si (×2); H to 1 Nb (×2); I to 1 Nb"}, "after": {"eV_against_the_top_on_the_structures_mesh": 0.0, "parting_Si1–H2_Å": 3.03, "forming_H2–I12_Å": 1.7, "bonded": "Si to 1 Nb and 1 Si (×2); H to 1 Nb (×2); I to 1 Nb"}}, "at_the_top": {"bonds_to_the_slab_Å": {"Si1–Si(s)": [2.33], "Si1–Nb(s)": [2.84], "H3–Nb(s)": [2.01], "Si8–Si(s)": [2.82], "Si8–Nb(s)": [2.92], "H9–Nb(s)": [1.91], "I12–Nb(s)": [3.05]}, "own_bonds_Å": {"Si1–H3": 1.6, "Si1–H4": 1.5, "Si1–Si5": 2.35, "Si5–H6": 1.5, "Si5–H7": 1.5, "Si5–Si8": 2.37, "Si8–H9": 1.66, "Si8–H10": 1.51, "Si8–H11": 1.5, "H2–I12": 1.7}, "bader_charge_e": -0.42, "bader_charges_e": {"Si1": 1.0, "Si5": 1.29, "Si8": 1.7, "I12": 0.04}, "work_function_eV": {"clean": 4.98, "with_it": 4.62}, "d_band_centre_of_the_bonded_atoms_when_clean_eV": 0.62, "largest_move_of_a_slab_atom_Å": 0.2, "wavenumbers_cm-1": "32 50 58 63 83 92 110 119 166 182 272 332 353 374 389 432 452 477 563 591 612 649 669 720 878 893 1048 1181 1464 1541 1734 2029 2086 2092 2095 2109", "structure_Å": "Si1 0.00 0.00 1.39; H2 2.05 1.79 2.73; H3 -0.66 -1.34 0.79; H4 -1.21 0.56 2.08; Si5 1.59 -0.85 2.91; H6 1.09 -2.21 3.29; H7 1.60 -0.01 4.15; Si8 3.80 -1.16 2.11; H9 4.56 -0.04 1.15; H10 4.68 -0.64 3.23; H11 4.04 -2.64 2.11; I12 2.86 3.01 1.86; Nb(s) -0.14 -1.26 -1.15; Si(s) 0.70 1.30 -0.40; Nb(s) 4.51 -0.59 -0.67; Si(s) 2.23 -1.87 -0.13; Nb(s) 3.12 2.35 -1.11"}}, "run_times": ["a search for a fragment's poses with the learned potential PET-MAD (98 atoms): 1,390 s on 16 vCPUs (AMD EPYC).", "a search for a step's saddles with the learned potential PET-MAD (99 atoms): 3,269 s on 16 vCPUs (AMD EPYC).", "rev-vdW-DF2 search for a saddle and its ends in our DFT code, with the learned potential PET-MAD choosing the steps (99 atoms): 1,520 s on 16 vCPUs (AMD EPYC).", "rev-vdW-DF2 relaxation of a slab in our DFT code (87 atoms): 33 s on 16 vCPUs (AMD EPYC).", "rev-vdW-DF2 single point on a slab in our DFT code, with a search for lower electronic states, 3 runs (87 to 99 atoms): 16 to 185 s each on 16 vCPUs (AMD EPYC).", "r²SCAN+rVV10 single point on a slab in our DFT code, with a search for lower electronic states, 2 runs (87 to 99 atoms): 89 to 388 s each on 16 vCPUs (AMD EPYC, Intel Xeon).", "optB88-vdW single point on a slab in our DFT code, with a search for lower electronic states, 2 runs (87 to 99 atoms): 48 to 51 s each on 16 vCPUs (AMD EPYC).", "RPBE single point on a slab in our DFT code, with a search for lower electronic states, 2 runs (87 to 99 atoms): 24 to 134 s each on 16 vCPUs (AMD EPYC, Intel Xeon).", "searches for saddles and their ends with a learned potential, and not DFT (99 atoms): 17 s on one shared H100.", "rev-vdW-DF2 force constants of an adsorbate by finite differences in our DFT code, 2 runs (99 atoms): 399 to 786 s each on 16 vCPUs (AMD EPYC)."]}